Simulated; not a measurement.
{"material": "amorphous Ga₀.₆Ta₀.₄O₁.₆₃N₀.₁₈ on 4H-SiC", "family": "amorphous insulators on GaN and silicon carbide", "design": {"channel": "4H-SiC", "host": "Ga", "guest": "Ta", "share": 0.4, "nitrogen": 0.1}, "what": "one cell of amorphous Ga₀.₆Ta₀.₄O₁.₆₃N₀.₁₈", "formula": "Ga24Ta16N8O64", "method": "Quenched from the melt with the learned potential PET-MAD, which also gave the vibrations, and relaxed with its cell in r²SCAN (our DFT code). The gap with vibrations is from one snapshot, so its difference from the gap at rest is noisy. A gap is at Γ. It passes over one filled level for every 20 anions, and up to as many empty ones that are spread over fewer than ten atoms. The optical permittivity is from r²SCAN in VASP.", "check_against_measurements": {"summary": "Barriers for holes were compared with 18 photoemission values from three groups, mostly of simple oxides on GaN. A change of insulator within one group's values was 0.63 eV off, against 1.03 eV for predicting no change, but among the metal oxides alone it was hardly better than predicting no change. Barriers for electrons failed the same check (1.6 eV off, no better than no change), and oxynitrides, the interface's own dipole and the other properties are unchecked.", "properties": {"barrier for holes": {"bar": "missed, with an error in a change of 0.63 eV, where 0.5 was allowed and predicting no change gives 1.03", "least_change_taken_as_resolved": "0.65 eV"}}, "failed": {"barrier for electrons": "an error in a change of 1.63 eV, against a bar of 0.50 and 1.60 for predicting no change"}}, "known_limit": "Against 12 measured cases on GaN and SiC, ten of this method's conduction edges were within about 0.8 eV, as often high as low. MgO's was about 3 eV too low, and that of an oxide of Al and Ti 1.5 eV too high. So a change in the barrier for electrons between insulators was no better than predicting none.", "caveats": ["By our own rule, a cell is partly crystallised if its cations' strongest Bragg peak is over half a perfect crystal's. Glassy ones have 0.15 to 0.4 of it, and some lie between.", "The hybrid's gaps of these glasses can miss those of real films by about 2 eV either way. Silica's is 9.9 eV against a measured 8.9 (Afanas'ev and Stesmans, 2000), and MgO's barriers on GaN are 2.3 eV for holes and 0.1 for electrons, against a measured 1.2 and 2.8 (Supardan and colleagues, 2019)."], "quench_ps": 15.3, "partly_crystallised": false, "density_g_cm3": 5.671, "optical_permittivity_zz": 3.601, "gap_ev": {"r2scan": 3.38, "hse06": 4.345, "dielectric_dependent_pbe0": 5.338, "dielectric_dependent_pbe0_with_vibrations": 5.162}, "cations": {"Ga": {"anions_around": 4.375, "median_bond_angstrom": 1.892}, "Ta": {"anions_around": 4.812, "median_bond_angstrom": 1.908}}, "largest_force_left_ev_angstrom": 0.037, "structure_from_learned_potential": {"lattice_angstrom": [[11.83, 0.0, 0.0], [0.0, 11.83, 0.0], [0.0, 0.0, 11.83]], "sites_fractional": [["O", 0.8807, 0.706, 0.9617], ["O", 0.016, 0.7821, 0.2619], ["O", 0.4006, 0.3805, 0.394], ["Ga", 0.3144, 0.7197, 0.3788], ["O", 0.6243, 0.4825, 0.3986], ["Ta", 0.1774, 0.1718, 0.8971], ["Ga", 0.9836, 0.5954, 0.9989], ["O", 0.0596, 0.8414, 0.8782], ["Ta", 0.3867, 0.2269, 0.4087], ["O", 0.201, 0.1755, 0.0785], ["O", 0.1804, 0.7423, 0.073], ["O", 0.8117, 0.4883, 0.2789], ["N", 0.6251, 0.9454, 0.5888], ["O", 0.8048, 0.319, 0.4825], ["O", 0.5643, 0.2596, 0.4745], ["Ta", 0.3624, 0.693, 0.6546], ["Ga", 0.5505, 0.2189, 0.1717], ["Ta", 0.5663, 0.8273, 0.4809], ["O", 0.8636, 0.1464, 0.6672], ["Ta", 0.6755, 0.4655, 0.1744], ["O", 0.4733, 0.8054, 0.6484], ["Ga", 0.7145, 0.0048, 0.9553], ["Ga", 0.5134, 0.2747, 0.6417], ["Ga", 0.1292, 0.5271, 0.4564], ["O", 0.4283, 0.8284, 0.4165], ["O", 0.1206, 0.0071, 0.3232], ["O", 0.4706, 0.0767, 0.4432], ["O", 0.2586, 0.7935, 0.253], ["Ga", 0.126, 0.6825, 0.2127], ["O", 0.3558, 0.981, 0.1327], ["N", 0.2269, 0.7625, 0.7308], ["O", 0.6068, 0.0834, 0.2012], ["Ga", 0.5535, 0.928, 0.7386], ["O", 0.4242, 0.6153, 0.3278], ["N", 0.2104, 0.211, 0.7396], ["O", 0.4188, 0.6031, 0.7764], ["Ta", 0.166, 0.3544, 0.6698], ["O", 0.4377, 0.0496, 0.7306], ["Ga", 0.4721, 0.511, 0.4367], ["N", 0.0212, 0.1842, 0.4704], ["O", 0.5236, 0.4294, 0.6481], ["Ga", 0.4686, 0.137, 0.8754], ["N", 0.5168, 0.4746, 0.1331], ["O", 0.3741, 0.2256, 0.5806], ["O", 0.2566, 0.7402, 0.5226], ["Ta", 0.9184, 0.2538, 0.5692], ["Ga", 0.9621, 0.4547, 0.2473], ["Ga", 0.2109, 0.4612, 0.9264], ["Ga", 0.7536, 0.1891, 0.7711], ["N", 0.2166, 0.006, 0.576], ["O", 0.0221, 0.57, 0.1501], ["O", 0.0244, 0.4318, 0.3943], ["Ta", 0.483, 0.4562, 0.8012], ["O", 0.0444, 0.6038, 0.5651], ["Ga", 0.1398, 0.3158, 0.1082], ["Ta", 0.7798, 0.4626, 0.8749], ["O", 0.0382, 0.8429, 0.5255], ["O", 0.1261, 0.3246, 0.9391], ["O", 0.6263, 0.6839, 0.4822], ["O", 0.7489, 0.4431, 0.0408], ["O", 0.2078, 0.4141, 0.5311], ["O", 0.6557, 0.8119, 0.8114], ["O", 0.0179, 0.9645, 0.0872], ["O", 0.1868, 0.6111, 0.3418], ["Ga", 0.4976, 0.6218, 0.1938], ["Ga", 0.3081, 0.0991, 0.6604], ["O", 0.8713, 0.9865, 0.2867], ["O", 0.7572, 0.1473, 0.9157], ["O", 0.3181, 0.098, 0.9185], ["O", 0.7729, 0.5991, 0.7956], ["O", 0.3968, 0.5835, 0.5475], ["Ta", 0.3247, 0.8309, 0.1081], ["O", 0.0533, 0.0808, 0.884], ["Ga", 0.6774, 0.3361, 0.4024], ["O", 0.7353, 0.9427, 0.0981], ["Ta", 0.9461, 0.7217, 0.5504], ["O", 0.837, 0.9208, 0.8866], ["O", 0.5734, 0.0107, 0.8823], ["Ta", 0.1846, 0.7549, 0.8882], ["O", 0.2136, 0.464, 0.7653], ["O", 0.4107, 0.1965, 0.2499], ["O", 0.0063, 0.3552, 0.6607], ["O", 0.6086, 0.4797, 0.8833], ["Ta", 0.0113, 0.9351, 0.2396], ["O", 0.2524, 0.4244, 0.0906], ["N", 0.4639, 0.2286, 0.0375], ["Ga", 0.7224, 0.6118, 0.3748], ["O", 0.4818, 0.2792, 0.7994], ["Ta", 0.712, 0.9826, 0.2511], ["O", 0.9298, 0.4731, 0.9223], ["O", 0.6464, 0.8705, 0.3414], ["O", 0.2268, 0.2071, 0.3921], ["O", 0.8488, 0.6833, 0.4338], ["O", 0.1288, 0.5984, 0.923], ["Ga", 0.1821, 0.857, 0.5994], ["Ga", 0.3478, 0.1307, 0.103], ["Ta", 0.8012, 0.7595, 0.8296], ["Ga", 0.0765, 0.2805, 0.3548], ["O", 0.7156, 0.0879, 0.3957], ["Ga", 0.4071, 0.384, 0.0618], ["O", 0.3113, 0.8361, 0.9428], ["O", 0.6578, 0.627, 0.2261], ["O", 0.3686, 0.4382, 0.918], ["O", 0.8778, 0.7659, 0.6882], ["O", 0.7769, 0.3448, 0.774], ["Ta", 0.6132, 0.0888, 0.512], ["Ga", 0.1409, 0.0763, 0.4612], ["O", 0.4547, 0.745, 0.1158], ["N", 0.0242, 0.3118, 0.2084], ["Ga", 0.9785, 0.9581, 0.939], ["O", 0.6381, 0.1753, 0.6577], ["O", 0.6595, 0.3118, 0.2426]]}, "structure_after_r2scan": {"lattice_angstrom": [[11.983, 0.101, -0.37], [0.101, 11.965, 0.1], [-0.37, 0.1, 11.663]], "sites_fractional": [["O", 0.8873, 0.7087, 0.9598], ["O", 0.0192, 0.7823, 0.2604], ["O", 0.3993, 0.3785, 0.3984], ["Ga", 0.3198, 0.7053, 0.3887], ["O", 0.6253, 0.4851, 0.427], ["Ta", 0.1803, 0.1721, 0.8946], ["Ga", 0.9896, 0.5965, 0.9943], ["O", 0.0566, 0.8476, 0.8703], ["Ta", 0.3872, 0.226, 0.4048], ["O", 0.2087, 0.1791, 0.0742], ["O", 0.177, 0.7462, 0.0711], ["O", 0.8193, 0.4799, 0.2621], ["N", 0.6207, 0.9483, 0.5979], ["O", 0.8073, 0.3169, 0.4787], ["O", 0.5667, 0.2581, 0.4763], ["Ta", 0.355, 0.7065, 0.6543], ["Ga", 0.5535, 0.2202, 0.1753], ["Ta", 0.5623, 0.8322, 0.4868], ["O", 0.8703, 0.1449, 0.6678], ["Ta", 0.6806, 0.4641, 0.1721], ["O", 0.4673, 0.8127, 0.6546], ["Ga", 0.7248, 0.0014, 0.9601], ["Ga", 0.5158, 0.2709, 0.6405], ["Ga", 0.1284, 0.5275, 0.4563], ["O", 0.4251, 0.8239, 0.4179], ["O", 0.1174, 0.0063, 0.3188], ["O", 0.4791, 0.0772, 0.435], ["O", 0.2598, 0.7852, 0.2567], ["Ga", 0.1296, 0.6861, 0.2143], ["O", 0.3579, 0.9791, 0.1398], ["N", 0.2232, 0.7669, 0.7311], ["O", 0.6202, 0.0886, 0.2023], ["Ga", 0.5524, 0.9318, 0.7456], ["O", 0.4306, 0.605, 0.3369], ["N", 0.2165, 0.2152, 0.7362], ["O", 0.4139, 0.6016, 0.7683], ["Ta", 0.1598, 0.3559, 0.6685], ["O", 0.4364, 0.0498, 0.7388], ["Ga", 0.4689, 0.5018, 0.4636], ["N", 0.0281, 0.1905, 0.4673], ["O", 0.4992, 0.4275, 0.6292], ["Ga", 0.4719, 0.1385, 0.8791], ["N", 0.517, 0.473, 0.1288], ["O", 0.3813, 0.2135, 0.5758], ["O", 0.25, 0.7569, 0.5191], ["Ta", 0.9221, 0.2477, 0.5657], ["Ga", 0.9673, 0.4569, 0.2343], ["Ga", 0.2114, 0.4623, 0.9204], ["Ga", 0.7669, 0.1867, 0.7741], ["N", 0.2132, 0.0093, 0.5776], ["O", 0.0291, 0.5744, 0.1488], ["O", 0.0262, 0.4345, 0.3874], ["Ta", 0.4738, 0.454, 0.7914], ["O", 0.0471, 0.6059, 0.5613], ["Ga", 0.1446, 0.3172, 0.1011], ["Ta", 0.7776, 0.4615, 0.8738], ["O", 0.026, 0.8449, 0.5245], ["O", 0.1285, 0.3249, 0.9265], ["O", 0.6232, 0.6905, 0.5044], ["O", 0.7409, 0.4373, 0.0346], ["O", 0.2065, 0.4081, 0.5306], ["O", 0.6559, 0.8135, 0.8148], ["O", 0.0057, 0.9696, 0.0834], ["O", 0.1916, 0.6067, 0.3453], ["Ga", 0.4907, 0.6096, 0.1995], ["Ga", 0.3076, 0.1009, 0.6613], ["O", 0.8726, 0.9794, 0.2961], ["O", 0.7805, 0.137, 0.9193], ["O", 0.3216, 0.0983, 0.9202], ["O", 0.7687, 0.6007, 0.7977], ["O", 0.3773, 0.5991, 0.5379], ["Ta", 0.3233, 0.8305, 0.1156], ["O", 0.058, 0.0827, 0.8773], ["Ga", 0.6722, 0.3409, 0.4097], ["O", 0.7354, 0.9364, 0.1063], ["Ta", 0.9432, 0.7203, 0.5486], ["O", 0.837, 0.919, 0.8823], ["O", 0.5822, 0.0162, 0.8889], ["Ta", 0.179, 0.7582, 0.8886], ["O", 0.2052, 0.4701, 0.7593], ["O", 0.4155, 0.2015, 0.2454], ["O", 0.0012, 0.3546, 0.6569], ["O", 0.6057, 0.4781, 0.8652], ["Ta", 0.006, 0.9336, 0.2372], ["O", 0.2571, 0.422, 0.0821], ["N", 0.4665, 0.2257, 0.0346], ["Ga", 0.7013, 0.6185, 0.3932], ["O", 0.4837, 0.2801, 0.7956], ["Ta", 0.7141, 0.9775, 0.2596], ["O", 0.9263, 0.4731, 0.9305], ["O", 0.6416, 0.8707, 0.3496], ["O", 0.229, 0.2051, 0.3835], ["O", 0.8373, 0.6802, 0.434], ["O", 0.1279, 0.6002, 0.9189], ["Ga", 0.172, 0.8638, 0.5961], ["Ga", 0.3546, 0.1264, 0.0991], ["Ta", 0.801, 0.7592, 0.8258], ["Ga", 0.0807, 0.2865, 0.3514], ["O", 0.7229, 0.0783, 0.4079], ["Ga", 0.4103, 0.3811, 0.0571], ["O", 0.3036, 0.839, 0.9478], ["O", 0.6514, 0.6176, 0.2368], ["O", 0.3689, 0.4356, 0.9091], ["O", 0.8776, 0.7581, 0.6868], ["O", 0.7785, 0.342, 0.7769], ["Ta", 0.6186, 0.0889, 0.5156], ["Ga", 0.1428, 0.0805, 0.4538], ["O", 0.4486, 0.7394, 0.1249], ["N", 0.0333, 0.3176, 0.1983], ["Ga", 0.9783, 0.9652, 0.9286], ["O", 0.6426, 0.1739, 0.6644], ["O", 0.6568, 0.3173, 0.2491]]}, "run_times": ["r²SCAN and HSE06 on the channel's crystal in our DFT code (8 atoms): 8 s on 16 vCPUs (Intel Xeon).", "melt, quench and vibrations of the glass with PET-MAD, 6 runs (112 atoms): 1,549 to 3,136 s each on 4 vCPUs (AMD EPYC).", "r²SCAN relaxation of the glass in our DFT code, 6 runs (112 atoms): 292 to 611 s each on 16 vCPUs (Intel Xeon).", "levels of the glass in our DFT code, once with HSE06 and twice with dielectric-dependent PBE0, 6 runs (112 atoms): 520 to 586 s each on 16 vCPUs (Intel Xeon).", "melt and quench of the insulator on the channel with PET-MAD, 10 runs (286 atoms): 770 to 1,953 s each on 16 vCPUs (AMD EPYC, Intel Xeon).", "r²SCAN relaxation of the stack in our DFT code, 10 runs (382 atoms): 213 to 625 s each on 16 vCPUs (Intel Xeon)."]}